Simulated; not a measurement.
{"property": "capture of carriers at a defect's level", "host": "zinc-blende GaP", "formula": "GaP", "space_group": "F-43m", "defect": "Cl on a site of P", "symbol": "Cl_P", "level": "(+2/+1)", "series": ["Capture at the levels of Cl_P in zinc-blende GaP", "Capture at the (+2/+1) level of Cl_P in zinc-blende GaP, alone and with a neighbouring defect", "Capture at the (+2/+1) level of defects on a site of P in zinc-blende GaP", "Capture at the (+2/+1) level of Cl on an anion's site, in several hosts"], "method": "Every value is calculated by DFT, and not measured, in our plane-wave PAW DFT code. Each is under its method's name: the screened hybrid HSE06; DD-r²SCAN, which is r²SCAN with a share of 1/ε∞ = 0.107 of unscreened exact exchange; the middle-range hybrid HISS; or plain r²SCAN, whose gap is too narrow. The cell has 216 sites, on r²SCAN's lattice, with one mean-value k-point and smooth cutoffs centred on 390 eV (HSE06 and HISS) and 360 eV (DD-r²SCAN and r²SCAN). Each charge's start came from a search of many sites, shapes and spins in r²SCAN and HSE06. HSE06 relaxed those starts. To find two states that a downhill path joins, one charge's structure is then given the other charge and relaxed. Each method relaxed both states at those spins, and followed each along the line through the minima, with closed shells kept unpolarised. Lower electronic states were searched for at both minima's structures, and not at the other points. The points take a looser SCF tolerance than the default, which moved a test's energy by under 0.2 meV. Where the carrier leaves its orbital on the defect, the difference of the two curves is extended as a straight line. Levels have Kumagai and Oba's correction (Phys. Rev. B 89, 195205), and count from that method's own band edges. The ions beyond the cell are added, as a second vibration that a point charge displaces, to the relaxation energies, Huang–Rhys factors, light, barriers and cross-sections. Cross-sections follow Alkauskas, Yan and Van de Walle (Phys. Rev. B 90, 075202), on each method's anharmonic curves. All take HSE06's electron–phonon coupling with the bands within 26 meV of the edge, uncorrected for the cell's charge, and a point charge's Sommerfeld factor at HSE06's harmonic mean mass. That analysis is by our own code. There is no spin–orbit coupling, dispersion term, vibrational entropy or narrowing of the gap by vibrations.", "lab_check": {"result": "This kind missed most of the marks that were set before it was compared with measurements. Only its levels passed. The figures are HSE06's, mostly for Si, Ge and GaN, and no gate oxide or silicon nitride was checked.", "levels": "Passed in HSE06 and DD-r²SCAN, and missed in the other two. 55 of 57 were found, and missed by 0.13 eV on average (10% of the gap), and by up to 0.67. DD-r²SCAN's missed by 0.13, HISS's by 0.18 and r²SCAN's by 0.28. Differences within a host missed by 0.14 eV, which is 90% of their mean size, though those over 0.2 eV had the right sign in 93% of pairs. The only three in oxides (Ga₂O₃ and ZnO) were all about 0.4 eV too shallow (34 to 71% of their depth). HSE06's gaps of GaN and AlN are 8% too narrow, and the other hybrids' 5 to 16% too wide. Oxides' gaps may be further off.", "relaxation_energies": "Missed. 20 were too large by 0.17 eV on average (53% of the measured mean), as an offset and not a factor, and the other hybrids' were larger still. In GaN about 0.07 eV of that comes from how the measured ones are defined. Changes within a host were good to 28%, and those over 0.1 eV had the right sign in 96% of pairs. Ten phonon energies were 37% too low, largely as they leave out the ions beyond the cell.", "light": "Missed. All 16 energies were too low, by 0.45 eV on average (17%; DD-r²SCAN's missed by 12% and HISS's by 11%) and by up to 1.3 in ZnO, though changes over 0.2 eV within a host all had the right sign. Ten widths in GaN were within 11% on average, but their order was unreliable.", "cross_sections": "Missed badly. 30 of 44 got a value. The 16 that release under three times their relaxation energy were off by a median factor of 10, and by up to 10⁵. The other 14 were off by a median factor of about 6,000, and by up to 10¹⁰ or more, nearly all too low, as were all 7 at attractive centres.", "barriers": "Missed. The cross-sections' own had a value for only 11, which missed by 0.02 eV on average, or as much as their size. Of the 16 classical barriers on the curves, 8 were under 0.1 eV, and the rest were 0.12 to 2.3 eV. So a high barrier or a small cross-section here doesn't show that the real capture is slow."}, "known_error": "A random sample, of 69 levels of 25 defects, was repeated in HSE06 in a cell about twice as large, at one k-point. In gaps over 2 eV the levels moved by 0.3% of the gap on average, the relaxation energies by 1.5% of their mean and the barriers by 5% of theirs. In narrower gaps those were 1.3%, 7% and 27%, the last mostly in a few cases. Cross-sections typically moved under twofold, but at worst by over 10⁵ (in Ge). By the later, fuller set of those repeats, about one in nine distances between the minima, and one in seven Huang–Rhys factors, moved by 10% or more. Searching 26 crossings in all coordinates changed their barriers by about 20% of their mean, and lowered 5 by over 0.1 eV. In a small cell, VASP's HSE06 repeated 172 sums of the two relaxation energies to 0.3% of their mean in the wider gaps, and to 0.5% in the narrower. In one more it ended in another electronic state, and was 55% higher. A barrier that rests on an extended curve is rough. Searching 47 defects again, with three times the random moves, found a state that was over 0.1 eV lower at 5 of their 154 stable charges (3%), all in oxides.", "definitions": "Q is the mass-weighted distance along the straight line from the higher charge's minimum (x = 0) to the lower's (x = 1). A charge's relaxation energy is its energy at the other's structure above its own minimum. Its phonon energy is from the cell's curvature along Q about that minimum, and its Huang–Rhys factor counts the phonons in its relaxation. A barrier on the curves is the least classical energy at which the two states meet, with the carrier at its band's edge. Tunnelling or a crossing off the line can make a real activation energy far lower, and a repulsive centre's field adds to it. Marcus's is (released − λ)²/4λ, for the mean relaxation energy λ, where the two are within twofold. A capture is inverted if it releases more than the final charge's relaxation energy. Light's energies are vertical ones, between the level and that band's edge. They're given where they lie in the gap and both charges keep the carrier on the defect, and don't show that it glows. A width is at half height, for a Gaussian. It takes one vibration along the line for all those in the cell, and so is narrower than they would give wherever soft and stiff ones both take part. A cross-section is for direct capture by many phonons alone, into one final structure, and is the coefficient over √(3kT/m), with the density-of-states mass. It leaves out capture through excited or hydrogen-like states, other vibrations, Auger capture and light, so a real one can be far larger. The carrier is taken to be in its band, though many oxides trap holes by themselves. A host's atom between the sites, with an empty site beside it, has sometimes just swung aside by about 1 Å, with its bonds whole. A small v is a vacancy.", "notes_with_values_in_HSE06_unless_they_name_another_method": ["Some of these results are doubtful; see the notes after them."], "band_gap_eV": {"HSE06": 2.26, "DD-r²SCAN": 2.35, "HISS": 2.54, "r²SCAN": 1.85}, "level_above_valence_band_eV": {"HSE06": 1.64, "DD-r²SCAN": 1.66, "HISS": 1.92, "r²SCAN": 1.3}, "distance_between_the_minima_u½Å": {"HSE06": 0.71, "DD-r²SCAN": 0.71, "HISS": 0.69, "r²SCAN": 0.67}, "longest_move_of_an_atom_Å": {"HSE06": 0.03, "DD-r²SCAN": 0.03, "HISS": 0.04, "r²SCAN": 0.03}, "part_of_each_relaxation_energy_from_ions_beyond_the_cell_eV": 0.02, "states": [{"charge": 2, "net_spin_μB": 0, "structure_in_HSE06": "One Cl lies on a 4-fold site of P, with 4 Ga at 2.66 to 2.68 Å.", "relaxation_energy_eV": {"HSE06": 0.06, "DD-r²SCAN": 0.06, "HISS": 0.06, "r²SCAN": 0.05}, "phonon_energy_meV": {"HSE06": 23, "DD-r²SCAN": 23, "HISS": 24, "r²SCAN": 23}, "Huang_Rhys_factor": {"HSE06": 1.9, "DD-r²SCAN": 1.9, "HISS": 1.9, "r²SCAN": 1.7}}, {"charge": 1, "net_spin_μB": 1, "structure_in_HSE06": "One Cl lies on a 4-fold site of P, with 4 Ga at 2.61 to 2.68 Å.", "relaxation_energy_eV": {"HSE06": 0.05, "DD-r²SCAN": 0.05, "HISS": 0.05, "r²SCAN": 0.05}, "phonon_energy_meV": {"HSE06": 22, "DD-r²SCAN": 23, "HISS": 23, "r²SCAN": 23}, "Huang_Rhys_factor": {"HSE06": 1.8, "DD-r²SCAN": 1.8, "HISS": 1.8, "r²SCAN": 1.7}}], "electron_capture": {"reaction": "Cl_P(+2) + e⁻ → Cl_P(+1)", "centre": "attractive", "energy_released_eV": {"HSE06": 0.62, "DD-r²SCAN": 0.69, "HISS": 0.62, "r²SCAN": 0.55}, "barrier_rests_on_an_extended_curve_in": "DD-r²SCAN", "barrier_on_the_curves_eV": {"DD-r²SCAN": "over 2.5"}, "Marcus's_barrier_eV": {"HSE06": 1.43, "DD-r²SCAN": 1.82, "HISS": 1.43, "r²SCAN": 1.19}, "emitted_light_eV": {"HSE06": 0.57, "DD-r²SCAN": 0.64, "HISS": 0.56, "r²SCAN": 0.5}, "its_width_at_0_K_eV": {"HSE06": 0.1, "DD-r²SCAN": 0.1, "HISS": 0.1, "r²SCAN": 0.1}, "absorbed_light_that_frees_the_carrier_eV": {"HSE06": 0.68, "DD-r²SCAN": 0.75, "HISS": 0.68, "r²SCAN": 0.6}, "doubts_on_the_cross_section": "In HSE06 the capture releases over three times its relaxation energy, where one vibration gives far too little, and other routes usually take over. An attractive centre often captures much faster through its hydrogen-like states.", "direct_multiphonon_cross_section_at_300_K_cm²": {"HSE06": 1e-22, "DD-r²SCAN": 1.4e-24, "HISS": 1.2e-22, "r²SCAN": 3.7e-21}, "its_range_among_the_hybrids_in_decades": 1.9, "in_HSE06": {"coupling_eV_per_u½Å": 0.032, "coupling_taken_at": "Cl_P(+1)", "Sommerfeld_factor_at_300_K": 16.0, "coefficient_at_300_K_cm³_per_s": 1.9e-15, "cross_section_cm²": {"150 K": 1.9e-23, "450 K": 7e-22}, "its_activation_energy_near_300_K_eV": 0.1}}, "hole_capture": {"reaction": "Cl_P(+1) + h⁺ → Cl_P(+2)", "centre": "repulsive", "energy_released_eV": {"HSE06": 1.64, "DD-r²SCAN": 1.66, "HISS": 1.92, "r²SCAN": 1.3}, "barrier_on_the_curves_eV": {"HSE06": "over 2.5", "DD-r²SCAN": "over 2.5", "HISS": "over 2.5", "r²SCAN": "over 2.5"}, "Marcus's_barrier_eV": {"HSE06": "over 2.5", "DD-r²SCAN": "over 2.5", "HISS": "over 2.5", "r²SCAN": "over 2.5"}, "emitted_light_eV": {"HSE06": 1.58, "DD-r²SCAN": 1.6, "HISS": 1.87, "r²SCAN": 1.25}, "its_width_at_0_K_eV": {"HSE06": 0.11, "DD-r²SCAN": 0.11, "HISS": 0.11, "r²SCAN": 0.1}, "absorbed_light_that_frees_the_carrier_eV": {"HSE06": 1.69, "DD-r²SCAN": 1.72, "HISS": 1.98, "r²SCAN": 1.35}, "doubts_on_the_cross_section": "In HSE06 the capture releases over three times its relaxation energy, where one vibration gives far too little, and other routes usually take over.", "direct_multiphonon_cross_section_at_300_K_cm²": {"HSE06": "under 1e-24", "DD-r²SCAN": "under 1e-24", "HISS": "under 1e-24", "r²SCAN": "under 1e-24"}, "in_HSE06": {"coupling_eV_per_u½Å": 0.0022, "coupling_taken_at": "Cl_P(+2)", "Sommerfeld_factor_at_300_K": 0.043}}, "agreement_between_methods": {"the_level_lies": {"in the gap's upper half": "HSE06, DD-r²SCAN, HISS and r²SCAN"}, "the_lower_barrier_on_the_curves_is": {"the electron's": "HSE06, HISS and r²SCAN", "neither, within 0.05 eV or both too high": "DD-r²SCAN"}, "the_electron's_capture_is": {"inverted": "HSE06, DD-r²SCAN, HISS and r²SCAN"}, "the_hole's_capture_is": {"inverted": "HSE06, DD-r²SCAN, HISS and r²SCAN"}, "range_of_λ_among_the_hybrids_as_percent_of_its_mean": 1}, "atoms_in_HSE06": {"orbital_that_takes_the_carrier": "By Löwdin's projections at x = 0.5 and one k-point, which can make like atoms differ, it has 13% on Ga4 (mostly p), 13% on Ga3 (mostly p), 13% on Ga2 (mostly p), 9% on Ga1 (mostly p) and 6% on Cl1 (mostly s), and 10% on the half of the atoms that is furthest from the defect.", "bonds_and_near_distances_that_change_most_Å_from_+2_to_+1": ["Ga1–Cl1 2.662 → 2.609", "Ga7–P2 2.388 → 2.372", "P5–Ga9 2.388 → 2.372", "Ga8–P4 2.388 → 2.372", "Ga6–P3 2.388 → 2.372", "Ga5–P1 2.388 → 2.372"], "columns": "atom | place at x = 0, in Å from the defect's middle | move to x = 1, in Å | moments at x = 0 and 1, in μB | Bader charges likewise", "nearest_atoms": ["Cl1 | 0.00 0.00 0.00 | 0.01 -0.02 0.02 | 0.00 0.06 | -0.69 -0.70", "Ga1 | 1.54 -1.54 1.54 | -0.01 0.01 -0.01 | 0.00 0.06 | 1.01 0.99", "Ga2 | -1.55 1.55 1.54 | 0.01 -0.01 -0.01 | 0.00 0.09 | 1.00 0.96", "Ga3 | -1.55 -1.54 -1.55 | 0.01 0.01 0.01 | 0.00 0.09 | 1.00 0.95", "Ga4 | 1.54 1.55 -1.55 | -0.01 -0.01 0.01 | 0.00 0.09 | 1.00 0.95", "P1 | 0.02 2.75 2.74 | -0.01 0.00 0.00 | 0.00 0.01 | -0.96 -0.96", "P2 | 2.74 2.75 0.02 | 0.00 0.00 -0.01 | 0.00 0.01 | -0.96 -0.96", "P3 | -2.75 -0.02 2.74 | 0.00 0.01 0.00 | 0.00 0.01 | -0.96 -0.96", "P4 | 2.74 -0.02 -2.75 | 0.00 0.01 0.00 | 0.00 0.01 | -0.96 -0.96", "P5 | -2.75 -2.74 0.02 | 0.00 0.00 -0.01 | 0.00 0.01 | -0.96 -0.96", "Ga5 | -1.38 4.12 4.11 | 0.01 -0.01 -0.01 | 0.00 0.01 | 0.97 0.97", "Ga6 | -4.12 1.38 4.11 | 0.01 -0.01 -0.01 | 0.00 0.01 | 0.97 0.97", "Ga7 | 4.11 4.12 -1.38 | -0.01 -0.01 0.01 | 0.00 0.01 | 0.97 0.97", "Ga8 | 4.11 1.38 -4.12 | -0.01 -0.01 0.01 | 0.00 0.01 | 0.97 0.97", "Ga9 | -4.12 -4.11 -1.38 | 0.01 0.01 0.01 | 0.00 0.01 | 0.97 0.97"]}, "curves_in_HSE06": {"columns": "x | Q in u½Å | the cell's energy in eV above its own minimum, of Cl_P(+2) | of Cl_P(+1). Brackets mark a point that the curve leaves out, as one charge's electrons are changing their state there or before it, and a dash one that wasn't obtained.", "points": ["-9.18 | -6.55 | 2.592 | (2.858)", "-6.66 | -4.75 | 1.392 | (1.644)", "-4.30 | -3.07 | 0.592 | 0.802", "-2.04 | -1.45 | 0.136 | 0.270", "0.00 | 0.00 | 0.000 | 0.030", "0.50 | 0.36 | 0.008 | 0.008", "1.00 | 0.71 | 0.034 | 0.000", "3.15 | 2.24 | 0.342 | 0.147", "5.30 | 3.78 | 1.001 | 0.616", "7.39 | 5.27 | 2.006 | 1.419", "9.48 | 6.76 | 3.430 | 2.625"]}, "host_crystal": {"primitive_cell_Å": ["2.7260 -2.7260 0.0000", "-2.7260 0.0000 -2.7260", "2.7260 2.7260 0.0000"], "supercell_matrix": [[-3, -6, -3], [-3, 0, 3], [-3, 0, -3]], "nearest_image_Å": 16.4, "means_over_directions_in_r²SCAN": {"optical_permittivity": 9.38, "static_permittivity": 11.4, "mean_longitudinal_optical_phonon_meV": 49}, "masses_of_one_band_and_valley_in_HSE06": {"electron": {"density_of_states": 0.38, "harmonic_mean": 0.3}, "hole": {"density_of_states": 0.66, "harmonic_mean": 0.23}}}, "notes_on_the_results": {"notes_with_values_in_HSE06_unless_they_name_another_method": ["Cl_P(+1) is never the lowest charge (a negative U), by at least 0.09 eV: +2 and 0 are equal at 1.55 eV from the valence band's edge.", "In this host bonds that should be equal can come out slightly unequal. "]}, "run_times": ["HSE06 relaxation and search for lower electronic states in our DFT code, 3 runs (216 atoms): 29 to 34 s each on one H100.", "HSE06 in our DFT code: both charges' relaxations, the points of both curves, and the searches for lower electronic states (216 atoms): 268 s on one H100.", "HSE06 relaxation of the perfect supercell, and band edges in the primitive cell, in our DFT code (216 atoms): 19 s on one H100.", "HSE06 electron–phonon couplings with the band edges in our DFT code (216 atoms): 367 s on one H100.", "DD-r²SCAN in our DFT code: both charges' relaxations, the points of both curves, and the searches for lower electronic states (216 atoms): 296 s on one H100.", "DD-r²SCAN relaxation of the perfect supercell, and band edges in the primitive cell, in our DFT code (216 atoms): 23 s on one H200.", "HISS in our DFT code: both charges' relaxations, the points of both curves, and the searches for lower electronic states (216 atoms): 341 s on one H100.", "HISS relaxation of the perfect supercell, and band edges in the primitive cell, in our DFT code (216 atoms): 27 s on one H100.", "r²SCAN in our DFT code: both charges' relaxations, the points of both curves, and the searches for lower electronic states (216 atoms): 1,767 s on 32 vCPUs (AMD EPYC 9755).", "r²SCAN relaxation of the perfect supercell, and band edges in the primitive cell, in our DFT code (216 atoms): 112 s on 32 vCPUs (Intel Xeon)."]}